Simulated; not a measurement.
{"formula": "Mg3Rh2Au", "space_group": "Cmmm", "property": "Bader charges", "method": {"name": "r²SCAN, with Bader's analysis of the density", "program": "our DFT code", "known_error": "In our tests on over 100 crystals, our DFT code's and VASP's mean charges of an element differed by 0.01 e in the median, and by about 0.3 e at most, in perchlorates, where our DFT code's match a calculation with all the electrons."}, "notes": ["A Bader charge is not an oxidation state: in a salt it's usually smaller, and in an alloy it also counts how the atoms share the space.", "Our own script averages the atoms' charges, and gives any maximum of the density on a bond between two like atoms of a non-metal or metalloid to those atoms.", "Electrons between the atoms, as in an electride, count as an atom's unless the density has a maximum there.", "The values leave out spin–orbit coupling."], "structure": {"cell": {"a": 4.365, "b": 13.074, "c": 3.245}, "sites": [["Mg", "2a", 0, 0, 0], ["Mg", "4i", 0, 0.3256, 0], ["Rh", "4j", 0, 0.1621, 0.5], ["Au", "2c", 0.5, 0, 0.5]], "relaxed_in": "r²SCAN", "starting_structure": "a calculated one from the Alexandria database"}, "values": {"mean_charges_e": {"Mg": 1.59, "Rh": -1.63, "Au": -1.52}, "mean_basin_volumes_Å3": {"Mg": 5.2, "Rh": 25.3, "Au": 26.3}}, "ground_state": {"method": "r²SCAN", "program": "our DFT code", "energy_above_hull_meV_per_atom": 0, "magnetic_order": "none"}, "run_times": {"this_property": ["Our DFT code, r²SCAN single point with Bader charges (6 atoms, 972 k-points): 19 s on 4 vCPUs (AMD EPYC)."]}}